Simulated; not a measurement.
{"formula": "Sc4FeRh5", "space_group": "P4/mmm", "property": "relaxed structure and formation energy", "method": {"name": "r²SCAN", "program": "dft", "known_error": "On magnetic metals in our tests, it missed measured formation enthalpies by 0.08 eV per atom and volumes by 2% on average. Its competing phases and elements may have used any of our builds. Put on one zero, their energies agreed within 0.13 meV per atom in nine of ten, but about one magnetic run in fifty ended in another state."}, "notes": ["A learned potential took the relaxation's first steps, and DFT finished it. No distortion of lower symmetry was looked for, except any that an order of spins or orbitals brings, so the crystal may be unstable against one.", "The hull is built from a list of measured and predicted phases of these elements, in the same method. Most of those were relaxed by a learned potential and then loosely by DFT, which in a few left the potential's cell as it was.", "In our tests the cohesive energies of 22 transition metals missed by 0.4 eV per atom on average, and a compound carries its elements' errors in proportion.", "The states at the Fermi level are averaged over about 0.1 eV.", "A label such as Sc1 counts that element's sites, in the structure's order.", "The formation energy is relative to hcp Sc (ferromagnetic in r²SCAN, unlike the real metal; the moments lower that metal by about 40 meV per Sc atom), ferromagnetic bcc Fe and fcc Rh.", "Our list of phases has no other structure of this formula, so none was compared.", "r²SCAN puts the magnetic metals Cr, Fe and Co too low in energy beside many of their compounds, so one that has been made can seem unstable, most of all where that element is among its competing phases. In our tests, the formation energies of CoSb, Co₂P, Zr₂Co, HfCo₂, FeGe, FeSi and Cr₃Si lay about 0.1 to 0.2 eV per atom above measured ones, but those of Pt's alloys with Cr or Fe (CrPt₃, FePt, FePt₃ and Fe₃Pt) lay about as far below.", "r²SCAN can give a metal moments that are too large, or that the real one lacks, and can choose the wrong order."], "values": {"formation_energy_eV_per_atom": -0.879, "energy_above_hull_meV_per_atom": 28, "cohesive_energy_eV_per_atom": 5.68, "band_gap_eV": 0.0, "states_at_fermi_level_per_eV_per_atom": 0.33, "unenhanced_sommerfeld_coefficient_mJ_per_K2_per_mol_of_atoms": 0.77, "density_g_per_cm3": 7.84, "volume_Å3_per_atom": 15.89, "magnetic_order": "antiferromagnetic", "kind_of_order_is_decided_in_this_method": true, "net_moment_μB_per_formula_unit": 0.0, "dimensions_of_bonding": 3, "is_polar": false, "nearest_neighbours_Å": {"Fe–Rh": 2.65, "Sc–Rh": 2.76}, "neighbours": {"Sc1": "8 Rh (4 at 2.76 and 4 at 2.77 Å), 1 Fe at 3.02 Å and 5 Sc (4 at 3.18 and 1 at 3.24 Å)", "Sc2": "8 Rh (4 at 2.76 and 4 at 2.77 Å) and 6 Sc (4 at 3.18 and 2 at 3.24 Å)", "Fe": "8 Rh at 2.65 Å and 2 Sc at 3.02 Å", "Rh1": "8 Sc at 2.77 Å and 6 Rh (4 at 3.18 and 2 at 3.23 Å)", "Rh2": "4 Fe at 2.65 Å, 4 Sc at 2.76 Å and 6 Rh (1 at 2.82, 4 at 3.18 and 1 at 3.24 Å)", "Rh3": "8 Sc (4 at 2.76 and 4 at 2.77 Å) and 6 Rh (4 at 3.18, 1 at 3.23 and 1 at 3.24 Å)"}, "shortest_distances_of_other_pairs_Å": {"Fe–Fe": 3.18}, "lowest_mixture_of_other_formulas": [{"formula": "ScRh", "space_group": "Pm-3m", "share_of_atoms": 0.8, "formation_energy_eV_per_atom": -1.075, "structure_is_from": "the Materials Project"}, {"formula": "FeRh", "space_group": "Pm-3m", "share_of_atoms": 0.2, "formation_energy_eV_per_atom": -0.235, "structure_is_from": "the Materials Project"}], "energy_above_that_mixture_meV_per_atom": 28}, "structure": {"cell": {"a": 3.177, "c": 15.749}, "sites": [["Sc", "2g", 0, 0, 0.1916], ["Sc", "2g", 0, 0, 0.3971], ["Fe", "1a", 0, 0, 0], ["Rh", "1d", 0.5, 0.5, 0.5], ["Rh", "2h", 0.5, 0.5, 0.0894], ["Rh", "2h", 0.5, 0.5, 0.2949]], "relaxed_in": "r²SCAN", "before_relaxation": {"source": "a calculated one from the Alexandria database", "space_group": "P4/mmm", "cell": {"a": 3.199, "c": 15.769}, "sites": [["Sc", "2g", 0, 0, 0.1899], ["Sc", "2g", 0, 0, 0.3966], ["Fe", "1a", 0, 0, 0], ["Rh", "1d", 0.5, 0.5, 0.5], ["Rh", "2h", 0.5, 0.5, 0.0897], ["Rh", "2h", 0.5, 0.5, 0.2945]]}}, "run_times": {"relaxation_and_ground_state": ["The learned potential PET-OMat, first guess at the structure, which DFT may not use (10 atoms): 13 s on 4 vCPUs (AMD EPYC).", "r²SCAN single point, 5 runs (10 atoms): from 10 s (256 k-points, light settings) to 22 s (484 k-points, spin-polarised, light settings) on 4 vCPUs (AMD EPYC), summing to 78 s.", "r²SCAN single point, 9 runs (spin-polarised): from 13 s (20 atoms, 128 k-points, light settings) to 62 s (40 atoms, 121 k-points, light settings) on 16 vCPUs (AMD EPYC), summing to 3.6 min.", "r²SCAN relaxation (10 atoms, 256 k-points, spin-polarised, 4 steps): 11 s on 16 vCPUs (AMD EPYC).", "r²SCAN single point with band energies (20 atoms, 288 k-points, bands at 120 k-points, spin-polarised): 59 s on 16 vCPUs (AMD EPYC).", "Together these used 82 vCPU-minutes."]}}